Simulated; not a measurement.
{"series": "Responses to fields and strains: ZnO with n Ca on cation sites, in a cell of 48 formula units, as a film at 0% strain", "what_changes": "the number n", "about": "These values are gathered from the members' own records, and the series may have further members that aren't given here. A pair of members is compared in the methods that have both. The methods disagree on it if two put it in opposite orders, each by more than any stated margin, and it's otherwise too close to tell if one is within that margin. Signs are counted likewise. A percentage is null where the mean size is within the margin. Agreement between methods doesn't show that they're right.", "quantities": [{"quantity": "the wurtzite phase's static permittivity along c", "methods_and_checks": ["DFT, for one domain at 0 K, from structures that the learned potential PET-MAD proposed. Each functional has its own relaxations. Against measurements, the static permittivity of stress-free cells in r²SCAN+rVV10 had errors of +12 to +18% (2 values) in ZnO and its alloys."], "members": [{"member": "n = 0 (Zn48O48)", "r²SCAN+rVV10": 9.52, "r²SCAN": 9.65, "PBEsol": 10.87, "LDA": 10.11}, {"member": "n = 4 (Zn44Ca4O48)", "r²SCAN+rVV10": 9.66, "r²SCAN": 9.78, "PBEsol": 10.71, "LDA": 10.04}, {"member": "n = 12 (Zn36Ca12O48)", "r²SCAN+rVV10": 10.34, "r²SCAN": 10.42, "PBEsol": 11.02, "LDA": 10.49}], "agreement": {"margin": 0.05, "all methods": {"on_each_member's_sign": {"agree": 3, "disagree": 0}, "on_each_pair's_order": {"agree": 2, "disagree": 1}}, "r²SCAN against r²SCAN+rVV10": {"on_each_member's_sign": {"agree": 3, "disagree": 0}, "on_each_pair's_order": {"agree": 3, "disagree": 0}, "mean_difference": 0.11, "mean_absolute_difference_as_percent_of_the_mean_size": 1.1, "mean_absolute_difference_in_changes_between_members_as_percent_of_their_mean_size": 6.1}, "PBEsol against r²SCAN+rVV10": {"on_each_member's_sign": {"agree": 3, "disagree": 0}, "on_each_pair's_order": {"agree": 2, "disagree": 1}, "mean_difference": 1.03, "mean_absolute_difference_as_percent_of_the_mean_size": 10.4, "mean_absolute_difference_in_changes_between_members_as_percent_of_their_mean_size": 81.7}, "LDA against r²SCAN+rVV10": {"on_each_member's_sign": {"agree": 3, "disagree": 0}, "on_each_pair's_order": {"agree": 2, "disagree": 1}, "mean_difference": 0.373, "mean_absolute_difference_as_percent_of_the_mean_size": 3.8, "mean_absolute_difference_in_changes_between_members_as_percent_of_their_mean_size": 53.7}}}, {"quantity": "the wurtzite phase's e33, in C/m²", "methods_and_checks": ["DFT, for one domain at 0 K, from structures that the learned potential PET-MAD proposed. Each functional has its own relaxations. Against measurements, the constants e of stress-free cells in r²SCAN+rVV10 had errors of +9 to +43% (3 values) in ZnO and its alloys."], "members": [{"member": "n = 0 (Zn48O48)", "r²SCAN+rVV10": 1.33, "r²SCAN": 1.26, "PBEsol": 1.24, "LDA": 1.32}, {"member": "n = 4 (Zn44Ca4O48)", "r²SCAN+rVV10": 1.5, "r²SCAN": 1.43, "PBEsol": 1.38, "LDA": 1.47}, {"member": "n = 12 (Zn36Ca12O48)", "r²SCAN+rVV10": 1.82, "r²SCAN": 1.76, "PBEsol": 1.71, "LDA": 1.84}], "agreement": {"margin": 0.015, "all methods": {"on_each_member's_sign": {"agree": 3, "disagree": 0}, "on_each_pair's_order": {"agree": 3, "disagree": 0}}, "r²SCAN against r²SCAN+rVV10": {"on_each_member's_sign": {"agree": 3, "disagree": 0}, "on_each_pair's_order": {"agree": 3, "disagree": 0}, "mean_difference": -0.0667, "mean_absolute_difference_as_percent_of_the_mean_size": 4.3, "mean_absolute_difference_in_changes_between_members_as_percent_of_their_mean_size": 2.0}, "PBEsol against r²SCAN+rVV10": {"on_each_member's_sign": {"agree": 3, "disagree": 0}, "on_each_pair's_order": {"agree": 3, "disagree": 0}, "mean_difference": -0.107, "mean_absolute_difference_as_percent_of_the_mean_size": 6.9, "mean_absolute_difference_in_changes_between_members_as_percent_of_their_mean_size": 6.1}, "LDA against r²SCAN+rVV10": {"on_each_member's_sign": {"agree": 3, "disagree": 0}, "on_each_pair's_order": {"agree": 3, "disagree": 0}, "mean_difference": -0.00667, "mean_absolute_difference_as_percent_of_the_mean_size": 1.3, "mean_absolute_difference_in_changes_between_members_as_percent_of_their_mean_size": 10.2}}}, {"quantity": "the wurtzite phase's d33 with its plane clamped, in pm/V", "methods_and_checks": ["DFT, for one domain at 0 K, from structures that the learned potential PET-MAD proposed. Each functional has its own relaxations. Against measurements, the constants d of stress-free cells in r²SCAN+rVV10 had errors of +71 to +122% (2 values) in ZnO and its alloys."], "members": [{"member": "n = 0 (Zn48O48)", "r²SCAN+rVV10": 5.95, "r²SCAN": 5.7, "PBEsol": 5.74, "LDA": 5.52}, {"member": "n = 4 (Zn44Ca4O48)", "r²SCAN+rVV10": 8.12, "r²SCAN": 7.74, "PBEsol": 7.53, "LDA": 7.35}, {"member": "n = 12 (Zn36Ca12O48)", "r²SCAN+rVV10": 13.4, "r²SCAN": 12.88, "PBEsol": 12.79, "LDA": 12.85}], "agreement": {"margin": 0.05, "all methods": {"on_each_member's_sign": {"agree": 3, "disagree": 0}, "on_each_pair's_order": {"agree": 3, "disagree": 0}}, "r²SCAN against r²SCAN+rVV10": {"on_each_member's_sign": {"agree": 3, "disagree": 0}, "on_each_pair's_order": {"agree": 3, "disagree": 0}, "mean_difference": -0.383, "mean_absolute_difference_as_percent_of_the_mean_size": 4.2, "mean_absolute_difference_in_changes_between_members_as_percent_of_their_mean_size": 3.6}, "PBEsol against r²SCAN+rVV10": {"on_each_member's_sign": {"agree": 3, "disagree": 0}, "on_each_pair's_order": {"agree": 3, "disagree": 0}, "mean_difference": -0.47, "mean_absolute_difference_as_percent_of_the_mean_size": 5.1, "mean_absolute_difference_in_changes_between_members_as_percent_of_their_mean_size": 5.4}, "LDA against r²SCAN+rVV10": {"on_each_member's_sign": {"agree": 3, "disagree": 0}, "on_each_pair's_order": {"agree": 3, "disagree": 0}, "mean_difference": -0.583, "mean_absolute_difference_as_percent_of_the_mean_size": 6.4, "mean_absolute_difference_in_changes_between_members_as_percent_of_their_mean_size": 4.6}}}, {"quantity": "the wurtzite phase's thickness coupling kt², in %", "methods_and_checks": ["DFT, for one domain at 0 K, from structures that the learned potential PET-MAD proposed. Each functional has its own relaxations. This quantity wasn't checked against measurements in ZnO."], "members": [{"member": "n = 0 (Zn48O48)", "r²SCAN+rVV10": 8.6, "r²SCAN": 7.8, "PBEsol": 6.9, "LDA": 7.5}, {"member": "n = 4 (Zn44Ca4O48)", "r²SCAN+rVV10": 12.5, "r²SCAN": 11.4, "PBEsol": 9.9, "LDA": 10.8}, {"member": "n = 12 (Zn36Ca12O48)", "r²SCAN+rVV10": 21.1, "r²SCAN": 19.7, "PBEsol": 18.3, "LDA": 20.2}], "agreement": {"margin": 0.15, "all methods": {"on_each_member's_sign": {"agree": 3, "disagree": 0}, "on_each_pair's_order": {"agree": 3, "disagree": 0}}, "r²SCAN against r²SCAN+rVV10": {"on_each_member's_sign": {"agree": 3, "disagree": 0}, "on_each_pair's_order": {"agree": 3, "disagree": 0}, "mean_difference": -1.1, "mean_absolute_difference_as_percent_of_the_mean_size": 7.8, "mean_absolute_difference_in_changes_between_members_as_percent_of_their_mean_size": 4.8}, "PBEsol against r²SCAN+rVV10": {"on_each_member's_sign": {"agree": 3, "disagree": 0}, "on_each_pair's_order": {"agree": 3, "disagree": 0}, "mean_difference": -2.37, "mean_absolute_difference_as_percent_of_the_mean_size": 16.8, "mean_absolute_difference_in_changes_between_members_as_percent_of_their_mean_size": 8.8}, "LDA against r²SCAN+rVV10": {"on_each_member's_sign": {"agree": 3, "disagree": 0}, "on_each_pair's_order": {"agree": 3, "disagree": 0}, "mean_difference": -1.23, "mean_absolute_difference_as_percent_of_the_mean_size": 8.8, "mean_absolute_difference_in_changes_between_members_as_percent_of_their_mean_size": 6.4}}}, {"quantity": "the wurtzite phase's C33, in GPa", "methods_and_checks": ["DFT, for one domain at 0 K, from structures that the learned potential PET-MAD proposed. Each functional has its own relaxations. Against measurements, the stiffness of stress-free cells in r²SCAN+rVV10 had errors of −19 to +14% (5 values) in ZnO and its alloys."], "members": [{"member": "n = 0 (Zn48O48)", "r²SCAN+rVV10": 223.0, "r²SCAN": 221.0, "PBEsol": 217.0, "LDA": 239.0}, {"member": "n = 4 (Zn44Ca4O48)", "r²SCAN+rVV10": 185.0, "r²SCAN": 185.0, "PBEsol": 184.0, "LDA": 200.0}, {"member": "n = 12 (Zn36Ca12O48)", "r²SCAN+rVV10": 136.0, "r²SCAN": 136.0, "PBEsol": 134.0, "LDA": 143.0}], "agreement": {"margin": 1.5, "all methods": {"on_each_member's_sign": {"agree": 3, "disagree": 0}, "on_each_pair's_order": {"agree": 3, "disagree": 0}}, "r²SCAN against r²SCAN+rVV10": {"on_each_member's_sign": {"agree": 3, "disagree": 0}, "on_each_pair's_order": {"agree": 3, "disagree": 0}, "mean_difference": -0.667, "mean_absolute_difference_as_percent_of_the_mean_size": 0.4, "mean_absolute_difference_in_changes_between_members_as_percent_of_their_mean_size": 2.3}, "PBEsol against r²SCAN+rVV10": {"on_each_member's_sign": {"agree": 3, "disagree": 0}, "on_each_pair's_order": {"agree": 3, "disagree": 0}, "mean_difference": -3.0, "mean_absolute_difference_as_percent_of_the_mean_size": 1.7, "mean_absolute_difference_in_changes_between_members_as_percent_of_their_mean_size": 5.7}, "LDA against r²SCAN+rVV10": {"on_each_member's_sign": {"agree": 3, "disagree": 0}, "on_each_pair's_order": {"agree": 3, "disagree": 0}, "mean_difference": 12.7, "mean_absolute_difference_as_percent_of_the_mean_size": 7.0, "mean_absolute_difference_in_changes_between_members_as_percent_of_their_mean_size": 10.3}}}]}